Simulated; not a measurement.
{"reaction": "Ti(OH)4 → Ti(OH)3 + OH", "what": "Loss of OH from tetrahydroxotitanium as a radical, in the gas", "ligands": {"OH": "hydroxo"}, "about": "Each species is calculated as one uncharged molecule in vacuum, in its lowest form found, whatever its form in a real solid, liquid or vapour. Molecules are chosen to fill series, and some have never been made.", "series": ["Loss of OH from M(OH)4 as a radical, in the gas", "Loss of X from Ti(OH)3X as a radical, in the gas", "Loss of X from TiX4 as a radical, in the gas", "Loss of OH from Ti(OH)3Z as a radical, in the gas", "Loss of OH from Ti(OH)Z3 as a radical, in the gas", "Loss of OH from Ti(OH)ₙF₄₋ₙ as a radical, in the gas", "Loss of OH from Ti(OH)ₙ(NMe2)₄₋ₙ as a radical, in the gas", "Loss of OH from Ti(OH)ₙCl₄₋ₙ as a radical, in the gas", "Loss of OH from Ti(OH)ₙCp₄₋ₙ as a radical, in the gas", "Loss of OH from Ti(OH)ₙ as a radical, in the gas"], "method": {"program": "The DFT code, in Gaussian basis sets, with all electrons and scalar relativity (X2C).", "structures": "Shapes, conformers and spins were searched with the learned potential OrbMol-v2. The lowest few of each spin were then relaxed in PBE0-D3(BJ), which also gave the harmonic vibrations. That used x2c-TZVPPall on C and H, and the energies' basis on other atoms.", "energies": "Single points on those structures, each with a search for lower electronic states, in x2c-TZVPPall (quadruple zeta from K on) with added diffuse functions, and with no counterpoise correction. Open shells are unrestricted, and so is a singlet where that lowers it. Each species has the spin that is lowest in ωB97M-V, which is the main method. ωB97M(2) is a double hybrid. Its second-order term can fail badly for a partly filled d shell, above all in the first row.", "CCSD(T)": "On restricted Hartree–Fock orbitals, in x2c-TZVPPall, plus MP2's change on going to x2c-QZVPPall with added diffuse functions. Hf to Hg instead have cc-pwCVTZ-PP and cc-pwCVQZ-PP, with core potentials. The valence is correlated, with any shells just under it, and the rest is frozen. It isn't extrapolated to a complete basis.", "thermal_terms": "An ideal gas at 1 bar, of rigid rotors with PBE0-D3(BJ)'s unscaled harmonic vibrations. The entropy of modes under about 100 cm⁻¹ is damped by Grimme's formula. Only one conformer counts, so entropies and free energies of floppy molecules are rough. All the methods share these terms, and the spin–orbit shift.", "charges_and_bond_orders": "Intrinsic charges and spin populations come from the DFT code's own form of intrinsic atomic orbitals, and bond orders are Wiberg–Mayer indices in similar orbitals.", "spin_orbit_coupling": "Only degenerate radicals' first-order lowering is counted, from their PBE0 orbitals, or for a free atom from the DFT code's built-in PBE atom."}, "check_against_measurements": "This reaction counts as unchecked, as the check had too few cases like it. On 30 measured transition metals' bond enthalpies (nearly all to F, Cl or methyl, and none of them to Zr or Hf), ωB97M-V is off by a mean of 18 kJ/mol (4.8%), and passes the marks that were set beforehand.", "check_of_the_search": "Of 139 random reactions that were searched again, with 2.5 times the effort and other random starts, 0 of 263 species and 2 of 32 saddles came out over 4 kJ/mol lower. The largest fall in a barrier was 41 kJ/mol (13%). The reaction enthalpies moved by a mean of 0.1 kJ/mol (0.04%). That leaves out 1 whose repeat hadn't ended.", "products_less_reactants": {"enthalpy_at_298_K_kJ_per_mol": {"ωB97M-V": 424.6, "PBE0-D3(BJ)": 427.0, "r²SCAN-D4": 453.9, "ωB97M(2)": 438.3, "CCSD(T)": 440.4}, "agreement": "The 5 values agree on its sign. They span 29 kJ/mol, or 7% of ωB97M-V's.", "its_parts_kJ_per_mol": {"ωB97M-V electronic energy": 434.3, "spin–orbit shift": -0.8, "PBE0-D3(BJ) zero-point energy": -14.1, "heating to 298 K": 5.3}, "PBE0-D3(BJ)_entropy_at_298_K_J_per_mol_K": 158, "ωB97M-V_Gibbs_energy_at_1_bar_kJ_per_mol": {"298 K": 377, "500 K": 346, "700 K": 315}, "D3(BJ)_dispersion's_part_of_PBE0's_value_kJ_per_mol": 4.4}, "the_broken_bond_in_PBE0-D3(BJ)": {"ligand": "OH", "distances_Å": {"Ti–O": 1.802}, "bond_order": 0.99, "relaxed_force_constant_N_per_m": 358, "ligand's_intrinsic_charge_e": -0.39, "ligand's_Bader_charge_e": -0.59, "electronic_energy_to_part_the_unrelaxed_fragments_kJ_per_mol": 484, "their_relaxation_afterwards_kJ_per_mol": {"the rest": -47, "the ligand": -1}}, "ceilings_on_the_rate": {"method": "A rough ceiling, as no path was searched: the equilibrium constant, times the rate at which the two products would rejoin if every collision of hard spheres 5 Å across did so, and at most kT/h. A barrier to rejoining, a change of spin or the need to line up makes the real rate lower, perhaps by powers of ten. It's the forward rate alone, in the high-pressure limit, so a small molecule at a reactor's pressure can be far slower, and a surface far faster. The rates aren't checked against measurements, and an error of 10 kJ/mol changes one 8-fold at 300 °C. The methods share their entropies, whose error can be tenfold too, and isn't in the spread.", "200 °C": {"log10_of_the_rate_per_s": {"ωB97M-V": -28.6, "PBE0-D3(BJ)": -28.9, "r²SCAN-D4": -31.9, "ωB97M(2)": -30.1, "CCSD(T)": -30.4}, "spread_across_methods_in_powers_of_ten": 3.2, "in_ωB97M-V": {"set_by": "the products' parting", "ΔH_kJ_per_mol": 424, "log10_of_the_prefactor_of_exp(−ΔH/RT)_per_s": 18.2}}, "300 °C": {"log10_of_the_rate_per_s": {"ωB97M-V": -20.5, "PBE0-D3(BJ)": -20.7, "r²SCAN-D4": -23.2, "ωB97M(2)": -21.8, "CCSD(T)": -22.0}, "spread_across_methods_in_powers_of_ten": 2.7, "in_ωB97M-V": {"set_by": "the products' parting", "ΔH_kJ_per_mol": 424, "log10_of_the_prefactor_of_exp(−ΔH/RT)_per_s": 18.1}}, "400 °C": {"log10_of_the_rate_per_s": {"ωB97M-V": -14.8, "PBE0-D3(BJ)": -15.0, "r²SCAN-D4": -17.1, "ωB97M(2)": -15.9, "CCSD(T)": -16.1}, "spread_across_methods_in_powers_of_ten": 2.3, "in_ωB97M-V": {"set_by": "the products' parting", "ΔH_kJ_per_mol": 423, "log10_of_the_prefactor_of_exp(−ΔH/RT)_per_s": 18.0}}}, "species": [{"species": "Ti(OH)4", "name": "tetrahydroxotitanium", "formula": "H4O4Ti", "spin": "singlet", "starts_relaxed": {"by the learned potential": 32, "by DFT, until clearly higher": 2}, "in_PBE0-D3(BJ)": {"bonds_to_the_centre": [{"ligand": "OH", "count": 4, "distances_Å": {"Ti–O": 1.802}, "bond_order": 0.99, "relaxed_force_constant_N_per_m": 358, "ligand's_intrinsic_charge_e": -0.39}], "angles_degrees": {"O–Ti–O": [108, 110]}, "centre's_charge_e": {"intrinsic": 1.58, "Bader": 2.36}, "dipole_moment_D": 0.01, "highest_filled_level_eV": -9.03, "orbital_gap_eV": 7.89, "zero_point_energy_kJ_per_mol": 135.6, "entropy_at_298_K_J_per_mol_K": 366, "strongest_harmonic_infrared_bands_[cm⁻¹,km/mol]": [[256, 272], [464, 276], [490, 276], [782, 537], [3943, 672]], "atoms_Å": "Ti 0.000 0.000 0.000; O -1.292 0.368 1.200; H -2.085 0.892 1.092; O -0.550 0.427 -1.661; H -0.829 -0.147 -2.373; O 1.477 0.967 0.359; H 1.702 1.459 1.148; O 0.365 -1.761 0.102; H 1.214 -2.201 0.130"}}, {"species": "Ti(OH)3", "name": "trihydroxotitanium", "formula": "H3O3Ti", "spin": "doublet", "⟨S²⟩_in_ωB97M-V": 0.752, "starts_relaxed": {"by the learned potential": 32, "by DFT, until clearly higher": 5}, "in_PBE0-D3(BJ)": {"bonds_to_the_centre": [{"ligand": "OH", "count": 3, "distances_Å": {"Ti–O": 1.805}, "bond_order": 0.97, "relaxed_force_constant_N_per_m": 327, "ligand's_intrinsic_charge_e": -0.44}], "angles_degrees": {"O–Ti–O": [120]}, "centre's_charge_e": {"intrinsic": 1.33, "Bader": 1.96}, "centre's_intrinsic_spin_population": 1.06, "dipole_moment_D": 0.0, "highest_filled_level_eV": -5.59, "orbital_gap_eV": 4.48, "zero_point_energy_kJ_per_mol": 99.0, "entropy_at_298_K_J_per_mol_K": 341, "strongest_harmonic_infrared_bands_[cm⁻¹,km/mol]": [[166, 58], [309, 401], [364, 291], [780, 557], [3991, 558]], "atoms_Å": "Ti 0.000 0.000 0.000; O 1.693 -0.180 -0.600; H 2.477 -0.719 -0.643; O -0.939 1.493 -0.384; H -0.957 2.343 -0.814; O -0.753 -1.312 0.984; H -1.520 -1.622 1.456"}}, {"species": "OH", "name": "hydroxyl radical", "formula": "HO", "smiles": "[OH]", "spin": "doublet", "⟨S²⟩_in_ωB97M-V": 0.753}], "run_times": ["search over shapes, conformers and spins, with the learned potential OrbMol-v2, 3 runs (2 to 9 atoms): 14 to 47 s each on 4 vCPUs (AMD EPYC, Intel Xeon).", "PBE0-D3(BJ) relaxations and vibrations, in the DFT code, 3 runs (2 to 9 atoms): 5 to 514 s each on 4 vCPUs (AMD EPYC).", "single points in four functionals, with PBE0's charges and bond orders, in the DFT code, 3 runs (2 to 9 atoms): 8 to 103 s each on 4 vCPUs (AMD EPYC).", "CCSD(T) in a triple-zeta basis, and MP2 in a quadruple-zeta one, in the DFT code, 2 runs (7 to 9 atoms): 79 to 132 s each on 8 vCPUs (AMD EPYC).", "CCSD(T) in a triple-zeta basis, and MP2 in a quadruple-zeta one, in the DFT code (2 atoms): 3 s on 4 vCPUs (AMD EPYC).", "PBE0-D3(BJ) single points of the two unrelaxed fragments, in the DFT code (7 atoms): 17 s on 4 vCPUs (AMD EPYC)."]}